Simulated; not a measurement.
{"formula": "LaFe2GeSi", "space_group": "I4mm", "property": "plasma frequency and Fermi velocity", "method": {"name": "r²SCAN", "program": "The DFT code and BoltzTraP2 26.3.1", "known_error": "In our tests on 28 metals, its plasma frequencies missed the measured ones by 13% in the median and were mostly too high, most of all in the magnets Fe and FeSn, at 1.7 and 2.6 times the measured."}, "notes": ["BoltzTraP2 interpolated the bands from 210 irreducible k-points. The sums over the Fermi surface are at 300 K, without spin–orbit coupling. The plasma frequency is Drude's, unscreened. All electrons are taken to have one mean free path λ, which isn't calculated. Correlations that make electrons heavier are left out.", "These are the figures of the magnetic order that is given, and can change much with that order.", "The remaining notes are on the crystal's structure and ground state.", "r²SCAN puts the magnetic metals Cr, Fe and Co too low in energy beside many of their compounds, so one that has been made can seem unstable, most of all where that element is among its competing phases.", "r²SCAN can give a metal moments that are too large, or that the real one lacks, and can choose the wrong order."], "values": {"plasma_frequency_eV": 3.55, "rms_fermi_velocity_1e5_m_per_s": 4.53, "resistivity_times_mean_free_path_1e-16_ohm_m2": 21.6, "lowest_plasma_frequency_eV": 3.36, "highest_plasma_frequency_eV": 3.89, "resistivity_times_mean_free_path_along_best_axis_1e-16_ohm_m2": 20.3, "resistivity_times_mean_free_path_along_worst_axis_1e-16_ohm_m2": 22.3, "spin_polarisation_of_current_percent": 73}, "structure": {"cell": {"a": 4.055, "c": 10.778}, "sites": [["La", "2a", 0, 0, 0], ["Fe", "4b", 0, 0.5, 0.244], ["Ge", "2a", 0, 0, 0.3791], ["Si", "2a", 0, 0, 0.6214]], "relaxed_in": "r²SCAN", "starting_structure": "a guess, made by putting other elements into a known structure and scaling its cell"}, "ground_state": {"method": "r²SCAN", "program": "dft", "energy_above_hull_meV_per_atom": 72, "magnetic_order": "ferromagnetic"}, "notes_on_the_results": {"notes": ["The plasma frequency is 3.36 eV in the ab plane and 3.89 along c, with a root mean square of 3.55.", "The resistivity times λ is 22.3 × 10⁻¹⁶ Ω m² in the ab plane and 20.3 along c, with a harmonic mean of 21.6.", "The mean plasma frequency is 3.30 eV for the majority spin and 1.30 eV for the minority spin, which add in squares. In these sums the two spins have 0.16 and 0.25 states per eV and atom, with root-mean-square velocities of 6.73 and 2.13 × 10⁵ m/s. With one relaxation time, the current's spin polarisation is 73%, in favour of the majority spin."]}, "run_times": {"this_property": ["r²SCAN single point with band energies (5 atoms, 972 k-points, bands at 89 k-points, spin-polarised): 33 s on 4 vCPUs (AMD EPYC).", "r²SCAN single point with band energies, 2 runs (5 atoms, 972 k-points, spin-polarised): 17 s (bands at 210 k-points) and 19 s (bands at 320 k-points) on 16 vCPUs (AMD EPYC).", "BoltzTraP2, band interpolation and Boltzmann transport, 2 runs (5 atoms, 8 bands): 13 s (89 irreducible k-points) and 14 s (210 irreducible k-points) on 4 vCPUs (AMD EPYC).", "Together these used 14 vCPU-minutes."]}}